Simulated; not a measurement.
{"formula": "CaYCuTeSe2", "space_group": "Cmcm", "property": "phonon spectrum", "method": {"name": "harmonic phonons by finite displacements in r²SCAN+rVV10", "program": "Our DFT code for the forces and phonopy 4.13 for the interpolation, with our own scripts for the force constants and sums", "known_error": "In our tests of r²SCAN, 11 of 136 crystals with a measured structure had an imaginary mode, and in 7 crystals whose lowest mode was at 20i to 73i cm⁻¹, VASP's lay within 9 cm⁻¹ of it."}, "notes": ["The LO–TO splitting is from Born charges and ε∞ found by perturbation theory in our DFT code with r²SCAN.", "The optical frequencies at Γ are without the shift of the longitudinal modes.", "The zone's boundary is listed only where a wave doubles the cell.", "The dispersion's lines are in the reciprocal axes of the conventional cell, and run from Γ up to the wave that doubles the primitive cell. A point with * is interpolated, which is least sure for the lowest branches, and can make a real mode imaginary. At ζ = 0 the longitudinal modes have their shift for that direction. On a superlattice under 10 Å across, a low mode with * can be off by half or more, as one was in our test of HfVGe. Here the interpolation may well make the lowest modes too soft.", "A negative frequency is an imaginary one.", "Wavevectors q are in the reciprocal axes of the conventional cell. After ≡ comes the shortest equivalent one.", "The values leave out spin–orbit coupling.", "The remaining notes are on the crystal's structure and ground state.", "r²SCAN+rVV10 puts Cu's and Ag's filled d levels too high, so such a compound's gap is typically 0.6 to 1.1 eV too narrow, and can close."], "caution": "Some of these results are doubtful; see the notes after them.", "values": {"has_imaginary_modes": null, "highest_frequency_cm-1": 237, "optical_frequencies_at_gamma_cm-1": [47, 52, 62, 65, 67, 69, 77, 99, 113, 114, 119, 133, 133, 134, 135, 142, 143, 144, 148, 151, 151, 156, 163, 166, 169, 169, 173, 177, 188, 194, 199, 200, 217], "highest_longitudinal_frequency_at_gamma_cm-1": 237, "frequencies_at_zone_boundary_cm-1": {"q = (1, 0, 0) ≡ (0, 1, 0)": [-8, 41, 42, 59, 60, 63, 65, 70, 70, 74, 79, 107, 107, 117, 120, 126, 131, 132, 137, 146, 150, 150, 151, 156, 163, 169, 170, 172, 175, 180, 181, 182, 198, 216, 216, 223], "q = (0, 0, 1/2)": [19, 19, 33, 33, 55, 55, 67, 67, 87, 87, 91, 91, 120, 120, 127, 127, 141, 141, 142, 142, 147, 147, 156, 156, 162, 162, 168, 168, 177, 177, 190, 190, 201, 201, 215, 215], "q = (1, 0, 1/2) ≡ (0, 1, 1/2)": [51, 51, 51, 51, 56, 56, 60, 60, 70, 70, 92, 92, 116, 116, 119, 119, 136, 136, 137, 137, 149, 149, 157, 157, 166, 166, 171, 171, 175, 175, 184, 184, 207, 207, 220, 220], "q = (1/2, 1/2, 0)": [55, 62, 62, 67, 69, 76, 87, 91, 96, 104, 109, 114, 117, 120, 127, 130, 131, 138, 140, 148, 149, 157, 161, 162, 164, 171, 173, 174, 177, 177, 178, 179, 191, 198, 206, 222], "q = (1/2, 1/2, 1/2)": [61, 61, 68, 68, 74, 74, 90, 90, 96, 96, 108, 108, 117, 117, 128, 128, 138, 138, 140, 140, 156, 156, 162, 162, 172, 172, 172, 172, 176, 176, 178, 178, 193, 193, 216, 216]}, "dispersion_cm-1": {"(ζ, 0, 0)": {"ζ = 0": [0, 0, 0, 47, 52, 62, 65, 67, 69, 77, 99, 113, 114, 119, 133, 133, 134, 136, 142, 143, 144, 148, 151, 151, 156, 163, 166, 169, 173, 177, 188, 194, 199, 200, 217, 237], "ζ = 1/2*": [54, 61, 63, 67, 69, 76, 86, 91, 96, 103, 110, 115, 117, 120, 128, 128, 131, 138, 142, 145, 149, 160, 160, 164, 164, 171, 172, 174, 174, 178, 179, 180, 191, 198, 206, 222], "ζ = 1": [-8, 41, 42, 59, 60, 63, 65, 70, 70, 74, 79, 107, 107, 117, 120, 126, 131, 132, 137, 146, 150, 150, 151, 156, 163, 169, 170, 172, 175, 180, 181, 182, 198, 216, 216, 223]}, "(0, ζ, 0)": {"ζ = 0": [0, 0, 0, 47, 52, 62, 65, 67, 69, 77, 100, 113, 114, 119, 133, 133, 135, 136, 142, 143, 144, 151, 151, 151, 156, 166, 169, 169, 173, 177, 188, 194, 199, 199, 203, 234], "ζ = 1/2*": [0, 27, 42, 44, 55, 62, 64, 65, 68, 79, 91, 110, 110, 118, 120, 131, 133, 139, 141, 144, 147, 151, 151, 152, 161, 169, 169, 170, 175, 177, 184, 186, 198, 209, 210, 230], "ζ = 1": [-8, 41, 42, 59, 60, 63, 65, 70, 70, 74, 79, 107, 107, 117, 120, 126, 131, 132, 137, 146, 150, 150, 151, 156, 163, 169, 170, 172, 175, 180, 181, 182, 198, 216, 216, 223]}, "(0, 0, ζ)": {"ζ = 0": [0, 0, 0, 47, 52, 62, 65, 67, 69, 80, 99, 113, 114, 119, 133, 133, 134, 135, 142, 143, 148, 149, 151, 156, 163, 165, 166, 169, 173, 177, 188, 194, 197, 200, 217, 217], "ζ = 1/4*": [5, 17, 28, 38, 46, 65, 65, 68, 75, 82, 95, 108, 114, 120, 127, 132, 137, 140, 142, 143, 146, 150, 151, 157, 163, 163, 167, 168, 175, 177, 189, 193, 198, 201, 216, 216], "ζ = 1/2": [19, 19, 33, 33, 55, 55, 67, 67, 87, 87, 91, 91, 120, 120, 127, 127, 141, 141, 142, 142, 147, 147, 156, 156, 162, 162, 168, 168, 177, 177, 190, 190, 201, 201, 215, 215]}}, "density_of_states": {"bin_width_cm-1": 20, "percent_of_modes": [0, 1, 6, 13, 9, 8, 12, 16, 17, 11, 5, 1], "percent_imaginary": "<0.1"}, "mean_frequency_cm-1": null, "zero_point_energy_meV_per_atom": null, "vibrational_entropy_J_per_K_mol_atoms": null, "isochoric_heat_capacity_J_per_K_mol_atoms": null}, "structure": {"cell": {"a": 4.034, "b": 13.549, "c": 11.07}, "sites": [["Ca", "4c", 0, 0.2187, 0.25], ["Y", "4a", 0, 0, 0], ["Cu", "4c", 0, 0.5242, 0.25], ["Te", "4c", 0, 0.9013, 0.25], ["Se", "8f", 0, 0.3648, 0.5766]], "relaxed_in": "r²SCAN+rVV10", "starting_structure": "a calculated one from the Open Quantum Materials Database"}, "ground_state": {"method": "r²SCAN+rVV10", "program": "our DFT code", "energy_above_hull_meV_per_atom": 41, "magnetic_order": "none"}, "notes_on_the_results": {"notes": ["The force constants are from frozen waves at 6 distinct wavevectors, on a superlattice that is at least 8 Å across. One more wave was calculated, where the interpolation was imaginary.", "It isn't settled whether any mode is imaginary. The lowest calculated mode is 8i cm⁻¹ at the zone-boundary point q = (1, 0, 0) ≡ (0, 1, 0). That mode's stiffness is within the calculation's noise of zero. It has 33% of its kinetic energy on Se, 24% on Te, 21% on Y and 12% on Ca, and moves the atoms mostly along c. Ca moves furthest.", "The sums over the modes don't count as values, since they need every mode to be real, which is in doubt. With every imaginary mode taken as a real one of the same size, the sums over the zone give a mean frequency of 132 cm⁻¹, a zero-point energy of 24.6 meV per atom, and at 298 K an entropy of 38.8 and a heat capacity of 24.0 J/(K·mol of atoms)."]}, "run_times": {"this_property": ["Our DFT code, r²SCAN+rVV10 single point, 63 runs: from 10 s (12 atoms, 192 k-points) to 6.4 min (60 atoms, 80 k-points) on 16 vCPUs (AMD EPYC), summing to 80 min.", "Our DFT code, r²SCAN DFPT permittivity and Born charges with their ground state (12 atoms, 96 k-points, further k-points of its own for the field's response): 83 s on 16 vCPUs (AMD EPYC).", "phonopy, phonon spectrum and thermal properties from given force constants (12 atoms): 3 s on 4 vCPUs (AMD EPYC).", "phonopy, phonon density of states from given force constants (12 atoms): 2 s on 4 vCPUs (AMD EPYC).", "phonopy, phonon dispersion from given force constants (12 atoms): 2 s on 4 vCPUs (AMD EPYC).", "Together these used 22 vCPU-hours."]}}